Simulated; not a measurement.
{"material": "amorphous B₀.₉Al₀.₁O₁.₅ on monolayer MoS₂", "family": "amorphous insulators on monolayer channels", "design": {"channel": "MoS2", "host": "B", "guest": "Al", "share": 0.1, "nitrogen": 0}, "what": "one cell of amorphous B₀.₉Al₀.₁O₁.₅", "formula": "Al5B47O78", "method": "Quenched from the melt with the learned potential PET-MAD, which also gave the vibrations, and relaxed with its cell in r²SCAN (our DFT code). The gap with vibrations is from one snapshot, so its difference from the gap at rest is noisy. A gap is at Γ. It passes over one filled level for every 20 anions, and up to as many empty ones that are spread over fewer than ten atoms. The optical permittivity is from r²SCAN in VASP.", "check_against_measurements": {"summary": "This method failed its check, against 20 barriers for holes by photoemission on MoS₂ and WS₂ of one or more layers. A change of insulator was 1.31 eV off (root mean square), where 0.5 was allowed and predicting no change gives 1.28. The values were 1.0 eV off, and the worst, one each of TiO₂ and ZnO, 2.5 eV. Three changes of channel on silica were 0.95 eV off, against 0.57. Six conduction edges by internal photoemission were from 0.4 eV too low to 1.4 eV too high. These figures are from before hydrogen was tethered to the anions in the melt. The channel's gap, which the barrier for electrons subtracts, is unchecked, as are the density, the permittivity and the bonds.", "properties": {}}, "caveats": ["By our own rule, a cell is partly crystallised if its cations' strongest Bragg peak is over half a perfect crystal's. Glassy ones have 0.15 to 0.4 of it, and some lie between.", "The hybrid's gaps of these glasses can miss those of real films by about 2 eV either way. Silica's is 9.9 eV against a measured 8.9 (Afanas'ev and Stesmans, 2000)."], "quench_ps": 13.8, "partly_crystallised": false, "density_g_cm3": 1.647, "optical_permittivity_zz": 2.012, "gap_ev": {"r2scan": 6.184, "hse06": 7.277, "dielectric_dependent_pbe0": 10.543, "dielectric_dependent_pbe0_with_vibrations": 10.025}, "cations": {"Al": {"anions_around": 4.0, "median_bond_angstrom": 1.721}, "B": {"anions_around": 3.0, "median_bond_angstrom": 1.365}}, "largest_force_left_ev_angstrom": 0.054, "structure_from_learned_potential": {"lattice_angstrom": [[12.295, 0.0, 0.0], [0.0, 12.295, 0.0], [0.0, 0.0, 12.295]], "sites_fractional": [["B", 0.3165, 0.0235, 0.3428], ["O", 0.1171, 0.9633, 0.6486], ["O", 0.3458, 0.4298, 0.8036], ["B", 0.177, 0.9207, 0.7294], ["B", 0.5031, 0.9517, 0.3822], ["B", 0.436, 0.424, 0.0984], ["O", 0.8603, 0.9273, 0.425], ["O", 0.1614, 0.4042, 0.2856], ["B", 0.9715, 0.7692, 0.2444], ["O", 0.8337, 0.7966, 0.6478], ["O", 0.6409, 0.1308, 0.3839], ["B", 0.4419, 0.4896, 0.8103], ["O", 0.7923, 0.5656, 0.9584], ["O", 0.3974, 0.6915, 0.9633], ["B", 0.1289, 0.064, 0.3594], ["O", 0.5253, 0.8957, 0.2889], ["O", 0.0493, 0.6291, 0.4984], ["O", 0.8605, 0.0625, 0.0808], ["B", 0.2635, 0.4352, 0.7307], ["O", 0.5241, 0.447, 0.3489], ["O", 0.0523, 0.7677, 0.9591], ["O", 0.8855, 0.8378, 0.2572], ["B", 0.4374, 0.6253, 0.0436], ["O", 0.2338, 0.2047, 0.1264], ["O", 0.765, 0.3236, 0.6391], ["B", 0.8194, 0.8888, 0.3278], ["O", 0.5101, 0.0542, 0.7128], ["B", 0.0506, 0.8044, 0.8541], ["O", 0.9691, 0.4806, 0.5997], ["O", 0.4945, 0.6767, 0.1253], ["B", 0.5215, 0.9933, 0.8061], ["O", 0.5792, 0.9679, 0.4631], ["B", 0.8466, 0.965, 0.0289], ["B", 0.3084, 0.2529, 0.0585], ["B", 0.3606, 0.8684, 0.7843], ["B", 0.0785, 0.3884, 0.2096], ["O", 0.5273, 0.4153, 0.1596], ["B", 0.5505, 0.3844, 0.2637], ["B", 0.6522, 0.0487, 0.4584], ["O", 0.3256, 0.0926, 0.2554], ["B", 0.8328, 0.9912, 0.51], ["B", 0.9987, 0.2104, 0.7242], ["B", 0.7748, 0.5568, 0.2297], ["O", 0.0321, 0.2643, 0.8156], ["B", 0.2844, 0.4257, 0.5437], ["O", 0.7554, 0.9463, 0.9667], ["O", 0.9247, 0.888, 0.0349], ["O", 0.8893, 0.9382, 0.7648], ["Al", 0.8678, 0.3598, 0.149], ["O", 0.0144, 0.7083, 0.3281], ["O", 0.1108, 0.403, 0.9223], ["O", 0.3639, 0.3401, 0.0949], ["O", 0.6016, 0.0179, 0.8765], ["B", 0.393, 0.6829, 0.8532], ["O", 0.1369, 0.1359, 0.2744], ["B", 0.5534, 0.3278, 0.8337], ["B", 0.7261, 0.3253, 0.7467], ["B", 0.6835, 0.0302, 0.9485], ["B", 0.03, 0.5262, 0.5153], ["B", 0.4287, 0.3067, 0.58], ["Al", 0.582, 0.437, 0.4757], ["Al", 0.0519, 0.9537, 0.5251], ["O", 0.95, 0.4999, 0.7916], ["O", 0.3152, 0.2093, 0.9561], ["O", 0.2532, 0.4617, 0.4425], ["B", 0.7444, 0.6023, 0.4404], ["O", 0.0532, 0.8191, 0.4852], ["O", 0.0162, 0.7548, 0.1444], ["O", 0.4126, 0.5171, 0.0407], ["O", 0.7831, 0.6282, 0.1445], ["O", 0.7623, 0.6046, 0.3314], ["B", 0.7872, 0.1476, 0.0648], ["O", 0.022, 0.2435, 0.6223], ["O", 0.7812, 0.4489, 0.2144], ["O", 0.3202, 0.32, 0.5536], ["O", 0.7842, 0.368, 0.8269], ["B", 0.914, 0.0234, 0.7009], ["Al", 0.9741, 0.3397, 0.5379], ["B", 0.7632, 0.3098, 0.5294], ["O", 0.4393, 0.5985, 0.7988], ["O", 0.169, 0.3793, 0.7428], ["O", 0.6276, 0.2773, 0.7693], ["O", 0.2165, 0.9955, 0.3815], ["B", 0.6376, 0.2395, 0.3738], ["O", 0.7416, 0.0488, 0.5267], ["O", 0.8413, 0.6072, 0.6719], ["B", 0.1634, 0.4319, 0.3885], ["O", 0.8036, 0.2449, 0.1083], ["B", 0.0372, 0.7256, 0.435], ["O", 0.7142, 0.9116, 0.3036], ["O", 0.6382, 0.8055, 0.1614], ["B", 0.6261, 0.8681, 0.25], ["O", 0.6642, 0.3068, 0.4664], ["O", 0.9808, 0.3514, 0.2346], ["O", 0.6964, 0.1274, 0.0009], ["B", 0.745, 0.6223, 0.0377], ["O", 0.3408, 0.7599, 0.7929], ["B", 0.8963, 0.8303, 0.7334], ["O", 0.1319, 0.8691, 0.819], ["O", 0.9352, 0.1203, 0.7451], ["B", 0.451, 0.146, 0.6986], ["O", 0.5386, 0.4382, 0.8237], ["O", 0.9372, 0.406, 0.0154], ["B", 0.9187, 0.534, 0.6957], ["O", 0.8553, 0.3102, 0.4715], ["O", 0.4559, 0.907, 0.8271], ["O", 0.6795, 0.5343, 0.4969], ["O", 0.3769, 0.1796, 0.7771], ["O", 0.4945, 0.395, 0.5761], ["O", 0.288, 0.9335, 0.7313], ["O", 0.1102, 0.4179, 0.107], ["O", 0.4895, 0.2713, 0.9046], ["O", 0.6009, 0.2838, 0.2813], ["B", 0.2329, 0.145, 0.2175], ["B", 0.103, 0.3494, 0.8264], ["O", 0.9177, 0.0022, 0.5858], ["B", 0.9948, 0.8044, 0.0465], ["B", 0.3939, 0.221, 0.8789], ["O", 0.4022, 0.9882, 0.4008], ["Al", 0.8607, 0.4618, 0.8978], ["O", 0.4648, 0.2041, 0.6048], ["O", 0.2729, 0.4904, 0.632], ["O", 0.0452, 0.0561, 0.427], ["B", 0.8232, 0.6941, 0.6046], ["O", 0.7974, 0.6856, 0.4979], ["O", 0.6517, 0.6809, 0.0169], ["B", 0.5931, 0.7231, 0.1021], ["O", 0.0629, 0.4326, 0.4542], ["B", 0.0514, 0.4074, 0.0149], ["O", 0.9692, 0.7663, 0.7849]]}, "structure_after_r2scan": {"lattice_angstrom": [[13.552, 0.083, -0.32], [0.083, 12.245, -0.111], [-0.32, -0.111, 11.497]], "sites_fractional": [["B", 0.356, 0.0264, 0.3781], ["O", 0.121, 0.9657, 0.6507], ["O", 0.3468, 0.444, 0.832], ["B", 0.182, 0.9239, 0.7346], ["B", 0.5301, 0.9624, 0.3996], ["B", 0.4484, 0.4444, 0.0934], ["O", 0.884, 0.9582, 0.3851], ["O", 0.1337, 0.3646, 0.3234], ["B", 0.9348, 0.7589, 0.2286], ["O", 0.8428, 0.8056, 0.6366], ["O", 0.6783, 0.1383, 0.3712], ["B", 0.4348, 0.4995, 0.8209], ["O", 0.8066, 0.5483, 0.9995], ["O", 0.4271, 0.7204, 0.968], ["B", 0.1815, 0.0609, 0.3692], ["O", 0.5503, 0.907, 0.2978], ["O", 1.0, 0.64, 0.5126], ["O", 0.8418, 0.0098, 0.0512], ["B", 0.2702, 0.4487, 0.7508], ["O", 0.5331, 0.4446, 0.3403], ["O", 0.0432, 0.7974, 0.9584], ["O", 0.8556, 0.8284, 0.2344], ["B", 0.4624, 0.648, 0.05], ["O", 0.2914, 0.2179, 0.1506], ["O", 0.7595, 0.3262, 0.6567], ["B", 0.8207, 0.9041, 0.3075], ["O", 0.4739, 0.0755, 0.6868], ["B", 0.0594, 0.8183, 0.8454], ["O", 0.9273, 0.4845, 0.5966], ["O", 0.5278, 0.6868, 0.1346], ["B", 0.5047, 0.013, 0.7798], ["O", 0.6039, 0.9993, 0.4756], ["B", 0.8137, 0.9218, 0.9821], ["B", 0.3354, 0.2728, 0.0675], ["B", 0.3588, 0.8865, 0.7835], ["B", 0.0677, 0.3262, 0.2345], ["O", 0.5402, 0.4153, 0.1376], ["B", 0.5623, 0.3846, 0.2498], ["B", 0.6855, 0.0544, 0.4494], ["O", 0.3675, 0.0998, 0.2903], ["B", 0.8611, 0.008, 0.4865], ["B", 0.0187, 0.2239, 0.7143], ["B", 0.7798, 0.5063, 0.26], ["O", 0.0673, 0.2663, 0.8104], ["B", 0.2589, 0.4461, 0.5417], ["O", 0.7286, 0.9258, 0.9116], ["O", 0.8715, 0.8301, 0.9789], ["O", 0.9065, 0.9547, 0.7503], ["Al", 0.879, 0.3096, 0.156], ["O", 0.9719, 0.7026, 0.3232], ["O", 0.0945, 0.413, 0.9389], ["O", 0.3733, 0.3727, 0.0929], ["O", 0.5946, 0.0325, 0.8314], ["B", 0.4032, 0.701, 0.8526], ["O", 0.1932, 0.134, 0.2813], ["B", 0.5442, 0.3359, 0.8288], ["B", 0.7149, 0.3271, 0.765], ["B", 0.6738, 0.0216, 0.9065], ["B", 0.9808, 0.5358, 0.513], ["B", 0.4001, 0.3227, 0.5432], ["Al", 0.5714, 0.4328, 0.4845], ["Al", 0.0643, 0.9535, 0.5147], ["O", 0.9209, 0.4782, 0.8015], ["O", 0.3304, 0.2278, 0.957], ["O", 0.1736, 0.4848, 0.485], ["B", 0.7299, 0.5742, 0.4703], ["O", 0.043, 0.8201, 0.474], ["O", 0.9755, 0.7397, 0.1252], ["O", 0.4271, 0.5443, 0.0455], ["O", 0.7539, 0.5943, 0.1922], ["O", 0.7714, 0.5196, 0.3794], ["B", 0.7889, 0.1084, 0.0445], ["O", 0.0192, 0.2683, 0.6074], ["O", 0.8091, 0.4102, 0.2166], ["O", 0.3084, 0.3592, 0.4986], ["O", 0.7668, 0.3551, 0.8617], ["B", 0.9387, 0.0377, 0.6882], ["Al", 0.9411, 0.3451, 0.5239], ["B", 0.7493, 0.3081, 0.5405], ["O", 0.4324, 0.6075, 0.7988], ["O", 0.1806, 0.4033, 0.7644], ["O", 0.6189, 0.2949, 0.7658], ["O", 0.2643, 0.0055, 0.4158], ["B", 0.6507, 0.2434, 0.3669], ["O", 0.7724, 0.0435, 0.5183], ["O", 0.8394, 0.6238, 0.6993], ["B", 0.1118, 0.4304, 0.4104], ["O", 0.8205, 0.1965, 0.1035], ["B", 0.0063, 0.727, 0.434], ["O", 0.7226, 0.9303, 0.3122], ["O", 0.655, 0.8193, 0.1619], ["B", 0.6402, 0.8833, 0.2558], ["O", 0.6558, 0.3065, 0.4755], ["O", 0.9794, 0.288, 0.256], ["O", 0.7029, 0.1103, 0.9739], ["B", 0.7474, 0.6014, 0.0705], ["O", 0.3503, 0.7761, 0.789], ["B", 0.9118, 0.8449, 0.717], ["O", 0.1471, 0.8627, 0.8231], ["O", 0.9636, 0.1331, 0.7375], ["B", 0.4161, 0.1648, 0.67], ["O", 0.5235, 0.4459, 0.8242], ["O", 0.94, 0.3718, 0.027], ["B", 0.8936, 0.5316, 0.7075], ["O", 0.829, 0.2966, 0.4763], ["O", 0.4486, 0.9306, 0.8174], ["O", 0.6549, 0.533, 0.5271], ["O", 0.3616, 0.2106, 0.7574], ["O", 0.4753, 0.392, 0.563], ["O", 0.2813, 0.9478, 0.7406], ["O", 0.0988, 0.3461, 0.125], ["O", 0.4883, 0.2695, 0.8919], ["O", 0.6159, 0.2876, 0.267], ["B", 0.285, 0.1514, 0.2404], ["B", 0.1157, 0.3617, 0.8373], ["O", 0.944, 0.018, 0.5641], ["B", 0.9607, 0.7911, 0.0204], ["B", 0.3926, 0.2385, 0.8692], ["O", 0.435, 0.9738, 0.4284], ["Al", 0.8547, 0.4426, 0.9217], ["O", 0.4104, 0.2124, 0.5632], ["O", 0.2861, 0.4944, 0.6457], ["O", 0.093, 0.0422, 0.409], ["B", 0.8177, 0.6988, 0.6138], ["O", 0.7741, 0.6716, 0.5092], ["O", 0.6741, 0.6723, 0.0305], ["B", 0.6179, 0.7262, 0.1097], ["O", 0.0087, 0.448, 0.4377], ["B", 0.0434, 0.3747, 0.0288], ["O", 0.9897, 0.7856, 0.7592]]}, "run_times": ["r²SCAN and HSE06 on the channel in our DFT code, 2 runs (3 to 12 atoms): 8 to 30 s each on 16 vCPUs (AMD EPYC, Intel Xeon).", "melt, quench and vibrations of the glass with PET-MAD, 6 runs (130 atoms): 1,109 to 1,446 s each on 4 vCPUs (Intel Xeon).", "r²SCAN relaxation of the glass in our DFT code, 6 runs (130 atoms): 233 to 2,054 s each on 16 vCPUs (AMD EPYC, Intel Xeon).", "levels of the glass in our DFT code, once with HSE06 and twice with dielectric-dependent PBE0, 6 runs (130 atoms): 219 to 491 s each on 16 vCPUs (AMD EPYC, Intel Xeon).", "melt and quench of the film with PET-MAD, 16 runs (157 atoms): 1,131 to 3,409 s each on 4 vCPUs (AMD EPYC, Intel Xeon).", "relaxation of the sheet on the film with PET-MAD and D3, 16 runs (193 atoms): 556 to 1,298 s each on 4 vCPUs (AMD EPYC).", "r²SCAN+rVV10 relaxation of the stack in our DFT code, 16 runs (193 atoms): 62 to 158 s each on 16 vCPUs (AMD EPYC, Intel Xeon)."]}